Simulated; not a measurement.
{"formula": "C13H8Br3NO", "space_group": "P-1", "property": "Bader charges", "method": {"name": "r²SCAN+rVV10, with Bader's analysis of the density", "program": "our DFT code", "known_error": "In our tests on over 100 crystals, our DFT code's and VASP's mean charges of an element differed by 0.01 e in the median, and by about 0.3 e at most, in perchlorates, where our DFT code's match a calculation with all the electrons."}, "notes": ["Sites are numbered by element in the order of the structure's list, and are given only where an element's atoms differ by 0.05 e or more.", "A Bader charge is not an oxidation state: in a salt it's usually smaller, and in an alloy it also counts how the atoms share the space.", "Our own script averages the atoms' charges, and gives any maximum of the density on a bond between two like atoms of a non-metal or metalloid to those atoms.", "The remaining notes are on the crystal's structure and ground state.", "In a crystal of molecules, the gap in r²SCAN+rVV10 was typically 35 to 45% narrower than by G₀W₀ in our tests."], "structure": {"cell": {"a": 7.776, "b": 8.468, "c": 10.903, "alpha": 87.07, "beta": 74.31, "gamma": 66.08}, "sites": [["C", "2i", 0.0179, 0.1054, 0.1578], ["C", "2i", 0.035, 0.6614, 0.6512], ["C", "2i", 0.0727, 0.1618, 0.356], ["C", "2i", 0.087, 0.7179, 0.8474], ["C", "2i", 0.0974, 0.0457, 0.259], ["C", "2i", 0.1142, 0.5999, 0.7527], ["C", "2i", 0.267, 0.9564, 0.4715], ["C", "2i", 0.3146, 0.0424, 0.6697], ["C", "2i", 0.3491, 0.912, 0.5784], ["C", "2i", 0.4056, 0.9931, 0.7685], ["C", "2i", 0.4534, 0.304, 0.3078], ["C", "2i", 0.4671, 0.739, 0.5903], ["C", "2i", 0.4814, 0.1785, 0.218], ["H", "2i", 0.0392, 0.0136, 0.0838], ["H", "2i", 0.0544, 0.5713, 0.5763], ["H", "2i", 0.1789, 0.9077, 0.2607], ["H", "2i", 0.1934, 0.4624, 0.7579], ["H", "2i", 0.1549, 0.2089, 0.5815], ["H", "2i", 0.3103, 0.8503, 0.4011], ["H", "2i", 0.4142, 0.2132, 0.1401], ["H", "2i", 0.4931, 0.6412, 0.519], ["O", "2i", 0.2023, 0.2069, 0.6608], ["N", "2i", 0.1504, 0.1136, 0.4606], ["Br", "2i", 0.1932, 0.6379, 0.9878], ["Br", "2i", 0.3004, 0.5396, 0.289], ["Br", "2i", 0.3756, 0.1701, 0.8816]], "relaxed_in": "r²SCAN+rVV10", "starting_structure": "a measured one from the Crystallography Open Database"}, "values": {"mean_charges_e": {"C": 0.12, "H": 0.15, "O": -1.21, "N": -1.34, "Br": -0.07}, "charges_of_unlike_sites_e": {"C1": 0.02, "C2": -0.02, "C3": 0.42, "C4": -0.12, "C5": -0.02, "C6": 0.01, "C7": 0.68, "C8": 0.68, "C9": 0.02, "C10": -0.08, "C11": -0.09, "C12": 0.03, "C13": 0.06, "H1": 0.07, "H2": 0.06, "H3": 0.05, "H4": 0.12, "H5": 0.63, "H6": 0.07, "H7": 0.1, "H8": 0.07}, "mean_basin_volumes_Å3": {"C": 9.8, "H": 5.9, "O": 16.7, "N": 14.0, "Br": 36.4}}, "ground_state": {"method": "r²SCAN+rVV10", "program": "our DFT code", "energy_above_hull_meV_per_atom": 293, "magnetic_order": "none"}, "notes_on_the_results": {"notes": ["The remaining notes are on the crystal's structure and ground state.", "Its volume ends 5% smaller than in the measured structure from which it began. The calculation leaves out thermal and zero-point expansion."]}, "run_times": {"this_property": ["Our DFT code, r²SCAN+rVV10 single point with Bader charges (52 atoms, 75 k-points): 28 s on 16 vCPUs (AMD EPYC)."]}}